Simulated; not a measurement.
{"material": "amorphous Si₅₅Y₃₆Ca₉ oxynitride with 53% N", "nominal_atomic_percent": {"Ca": 3.8, "N": 30.61, "O": 27.15, "Si": 23.23, "Y": 15.21}, "how_its_cells_were_made": "The learned potential PET-MAD-S 1.6 cooled 6 melts of about 103 atoms (starting temperature 3900 to 4400 K) at 85 to 96 K/ps, with its pressure corrected to DFT's, to 45% of their starting temperature, and then to 300 K in a few ps. VASP, in r²SCAN+rVV10 without spin, then relaxed each glass's atoms and volume at 0 K. Springs kept the hot anions from pairing. So fast a quench leaves more disorder than a real glass has, and the composition may really crystallise or unmix.", "cell": "Number 3 of 6. One cell's values scatter about the glass's.", "atoms_in_the_cell": {"Ca": 4, "N": 32, "O": 28, "Si": 24, "Y": 16}, "structure": {"method": "A learned potential's quench, last relaxed in r²SCAN+rVV10 by our DFT code.", "cubic_cell_side_angstrom": 11.047, "positions_angstrom": {"Ca": [[10.56, 5.86, 6.22], [9.36, 5.31, 3.05], [4.92, 5.96, 10.09], [5.39, 2.8, 11.04]], "N": [[2.62, 2.81, 1.08], [10.98, 0.15, 3.85], [8.82, 1.54, 2.73], [7.24, 0.77, 8.04], [6.08, 9.34, 6.71], [6.83, 4.39, 9.9], [1.26, 9.92, 6.04], [9.49, 1.07, 10.08], [2.6, 1.39, 5.1], [3.77, 9.76, 4.98], [0.32, 10.47, 8.72], [0.02, 3.41, 3.03], [4.87, 8.23, 9.02], [6.56, 3.45, 6.71], [8.93, 9.87, 2.31], [8.75, 4.43, 5.08], [8.52, 9.79, 9.57], [7.77, 7.71, 2.8], [10.42, 8.4, 4.32], [10.42, 7.36, 1.96], [4.14, 7.77, 0.79], [0.23, 3.96, 10.63], [1.18, 3.92, 5.53], [2.75, 3.28, 7.27], [0.37, 1.55, 6.79], [1.84, 1.98, 9.63], [4.41, 10.44, 10.67], [4.3, 7.08, 3.89], [0.74, 6.02, 4.09], [9.8, 10.39, 6.29], [1.84, 6.37, 6.97], [6.2, 9.99, 3.75]], "O": [[6.75, 0.7, 10.59], [5.47, 0.69, 5.57], [6.36, 5.64, 4.99], [10.05, 7.62, 7.59], [10.76, 9.44, 10.99], [2.54, 10.75, 1.83], [6.99, 6.62, 0.34], [4.7, 4.63, 1.45], [11.04, 0.8, 1.36], [4.6, 2.04, 8.93], [4.63, 7.06, 6.56], [5.47, 0.99, 1.69], [0.59, 6.65, 9.97], [7.01, 7.02, 7.78], [10.26, 4.83, 8.36], [7.97, 1.53, 5.46], [2.41, 8.84, 10.1], [8.9, 2.81, 7.57], [9.19, 5.93, 10.41], [2.21, 5.5, 1.19], [6.53, 9.59, 1.15], [8.27, 4.38, 1.28], [2.71, 4.07, 3.37], [3.84, 4.92, 5.63], [6.12, 3.27, 4.13], [3.26, 0.04, 7.37], [1.84, 8.23, 2.99], [3.14, 4.12, 9.81]], "Si": [[7.75, 5.2, 11.02], [7.11, 4.15, 5.17], [2.76, 10.85, 5.84], [4.08, 8.76, 10.42], [1.68, 2.37, 6.16], [5.64, 7.91, 7.55], [2.37, 4.86, 6.51], [3.15, 2.72, 8.83], [9.37, 8.32, 2.95], [10.82, 9.97, 4.99], [4.86, 6.18, 5.18], [3.11, 4.3, 1.78], [1.13, 4.4, 3.85], [9.92, 0.27, 2.53], [0.15, 10.93, 7.11], [5.74, 10.93, 0.55], [7.98, 0.45, 9.51], [7.6, 2.02, 6.98], [1.85, 3.35, 10.73], [10.12, 10.46, 9.88], [7.25, 9.35, 2.65], [0.45, 7.43, 3.31], [10.68, 5.35, 9.85], [5.45, 10.1, 5.3]], "Y": [[1.66, 7.47, 0.72], [0.95, 8.1, 8.33], [5.63, 6.51, 2.2], [8.78, 8.18, 0.2], [5.13, 10.91, 8.39], [6.8, 1.27, 3.56], [4.62, 2.67, 5.78], [2.57, 7.77, 5.24], [3.89, 9.33, 2.66], [9.85, 2.71, 1.14], [7.88, 4.87, 8.0], [9.89, 2.33, 4.86], [8.42, 9.04, 7.36], [10.69, 2.51, 8.74], [1.72, 1.44, 2.84], [1.93, 11.0, 10.79]]}}, "density": {"method": "The volume that VASP's r²SCAN+rVV10 gave after the learned potential's quench.", "known_error": "It was 4% from the measured density (root mean square) in 45 oxide glasses and dense films.", "g_per_cm3": 3.88}, "thermal_conductivity": {"method": "Calculated by the harmonic theory of Allen and Feldman, in r²SCAN+rVV10 without spin, by our plane-wave PAW DFT code. That relaxed the cell's atoms again at its volume, to 0.003 eV/Å, and found its force constants by perturbation theory, at 500 eV and Γ. They were interpolated to 4×4×4 wavevectors, with the long-ranged forces of the Born charges. A mode's diffusivity sums its couplings to the others by the heat flux, and we gave that sum's delta function a Gaussian's standard deviation of 1.3 meV, which is four spacings of the lower half of the modes. The modes have Bose–Einstein statistics, and the structure is frozen at every temperature. Anharmonicity, the long free paths of sound waves, any electrons' heat and a film's interfaces are left out.", "known_error": "It usually reads low, and it failed its check on films. For about 55 bulk oxide glasses at room temperature, it gave a median 0.8 of the measured value, and 0.65 to 1.1 for eight in ten. About a quarter of those were measured as diffusivities, which we multiplied by our own heat capacities. For 19 oxide and nitride films the median was 0.8 too, but that range was 0.5 to 1.6, and it predicted the changes between one laboratory's films no better than assuming none. In–Zn and In–Ga–Zn oxides read 0.45 to 0.75, and no oxide of Hf or Zr could be checked. Other temperatures are nearly unchecked, and the cold values can be much lower still, as Si₃N₄'s was at 100 K.", "at_300_k_w_per_m_k": 0.799, "along_x_y_and_z_at_300_k_w_per_m_k": [0.77, 0.784, 0.843], "by_temperature_w_per_m_k": {"100 K": 0.392, "150 K": 0.548, "200 K": 0.659, "250 K": 0.739, "300 K": 0.799, "400 K": 0.878, "500 K": 0.925, "600 K": 0.955}}, "dielectric_response": {"method": "Perturbation theory in r²SCAN+rVV10 by our DFT code, on a shifted 2×2×2 mesh, with the ions' part from the harmonic modes at Γ. One soft mode can dominate that part in a cell.", "known_error": "These weren't themselves checked against measurements. In 356 oxide cells both constants were a median 2% above those of a method in VASP, whose static constant erred by about 25% against measured oxides. That one was 1.6 to 1.8 times too high for five of nine films with much La or Zr, and only 0.4 to 0.6 of the four highest measured constants, those of Nb₂O₅, SrTa₂O₆, LaLuO₃ and a bismuth borate.", "electronic_dielectric_constant": 3.96, "static_dielectric_constant": 13.6, "mean_born_charges_e": {"Ca": 2.41, "N": -2.52, "O": -2.19, "Si": 3.05, "Y": 3.69}}, "run_times": ["r²SCAN+rVV10 relaxation, perturbation theory with a field and Allen–Feldman sums in our DFT code (104 atoms): 329 s on 16 vCPUs (AMD EPYC)."]}